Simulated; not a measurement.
{"material": "amorphous Sn₆₅Zn₂₂W₁₃ oxide", "nominal_atomic_percent": {"O": 65.64, "Sn": 22.34, "W": 4.47, "Zn": 7.56}, "how_its_cells_were_made": "The learned potential PET-MAD-S 1.6 cooled 6 melts of about 100 atoms (starting temperature 3400 to 3700 K) at 74 to 80 K/ps, with its pressure corrected to DFT's, to 45% of their starting temperature, and then to 300 K in a few ps. VASP, in r²SCAN+rVV10 without spin, then relaxed each glass's atoms and volume at 0 K. Springs kept the hot anions from pairing. So fast a quench leaves more disorder than a real glass has, and the composition may really crystallise or unmix.", "cell": "Number 1 of 6. One cell's values scatter about the glass's.", "atoms_in_the_cell": {"O": 66, "Sn": 23, "W": 4, "Zn": 8}, "structure": {"method": "A learned potential's quench, last relaxed in r²SCAN+rVV10 by our DFT code.", "cubic_cell_side_angstrom": 10.873, "positions_angstrom": {"O": [[5.14, 1.06, 2.75], [9.77, 10.4, 2.82], [2.63, 0.6, 0.85], [4.12, 10.15, 8.31], [0.5, 2.26, 10.07], [2.0, 9.62, 3.98], [10.33, 7.36, 10.55], [7.74, 10.02, 9.31], [4.89, 2.81, 7.0], [6.35, 9.04, 7.36], [0.34, 5.0, 0.18], [5.42, 8.62, 10.02], [6.23, 0.97, 8.38], [3.04, 4.72, 8.43], [7.52, 7.35, 5.87], [3.29, 8.4, 1.46], [10.78, 2.64, 1.92], [6.0, 5.71, 7.48], [5.73, 0.22, 10.73], [9.04, 2.59, 4.56], [8.36, 0.34, 6.33], [2.34, 4.44, 2.66], [9.89, 8.68, 5.23], [9.44, 4.24, 9.22], [4.79, 3.38, 3.91], [8.58, 7.07, 2.86], [2.19, 1.85, 6.56], [1.54, 9.43, 6.93], [10.66, 0.01, 0.26], [0.69, 4.53, 7.57], [6.56, 1.56, 4.89], [0.51, 7.68, 2.18], [7.65, 6.75, 9.58], [6.26, 3.15, 1.09], [5.66, 6.21, 4.61], [3.92, 0.52, 5.26], [10.25, 2.37, 7.08], [2.96, 7.35, 10.04], [8.44, 1.79, 10.8], [10.76, 5.11, 2.95], [9.49, 8.93, 7.93], [2.14, 2.1, 3.79], [1.21, 7.13, 8.25], [4.78, 8.89, 5.11], [9.61, 6.37, 7.74], [3.18, 4.6, 5.44], [1.04, 6.67, 5.66], [9.34, 5.33, 5.28], [0.52, 3.71, 4.94], [6.85, 3.73, 9.13], [5.31, 9.43, 2.63], [1.59, 9.58, 9.93], [8.63, 4.87, 0.87], [0.04, 0.47, 4.97], [5.34, 5.52, 10.3], [4.51, 2.62, 9.73], [3.65, 7.29, 7.14], [8.32, 9.22, 0.79], [7.14, 4.51, 3.1], [2.19, 1.02, 8.91], [7.46, 9.77, 4.3], [6.43, 7.18, 1.22], [2.96, 6.82, 3.88], [7.98, 3.76, 6.75], [4.63, 5.55, 1.81], [7.97, 1.25, 2.63]], "Sn": [[2.28, 5.66, 6.88], [1.84, 0.08, 5.55], [3.67, 2.58, 5.38], [8.18, 9.24, 6.3], [9.89, 3.33, 0.1], [8.98, 0.54, 4.4], [6.45, 2.55, 3.05], [4.1, 5.22, 3.66], [5.61, 10.69, 4.31], [10.84, 7.9, 6.79], [10.0, 6.28, 1.51], [0.04, 5.67, 9.16], [5.5, 7.36, 6.33], [6.59, 5.16, 1.08], [8.73, 8.35, 9.79], [3.61, 8.59, 3.43], [7.75, 6.0, 4.33], [4.55, 7.15, 0.38], [2.73, 8.64, 8.45], [7.91, 5.27, 8.24], [8.91, 0.21, 1.17], [4.91, 4.33, 8.68], [6.4, 2.09, 10.23]], "W": [[1.01, 3.39, 3.19], [1.41, 0.53, 10.45], [5.94, 10.02, 9.04], [9.7, 3.56, 5.89]], "Zn": [[1.06, 2.62, 8.07], [1.55, 8.12, 0.5], [7.25, 8.55, 2.36], [1.03, 6.44, 3.76], [4.48, 10.86, 1.32], [6.87, 2.03, 6.78], [0.11, 9.15, 3.53], [3.99, 1.42, 8.22]]}}, "density": {"method": "The volume that VASP's r²SCAN+rVV10 gave after the learned potential's quench.", "known_error": "It was 4% from the measured density (root mean square) in 45 oxide glasses and dense films.", "g_per_cm3": 6.52}, "thermal_conductivity": {"method": "Calculated by the harmonic theory of Allen and Feldman, in r²SCAN+rVV10 without spin, by our plane-wave PAW DFT code. That relaxed the cell's atoms again at its volume, to 0.003 eV/Å, and found its force constants by perturbation theory, at 500 eV and Γ. They were interpolated to 4×4×4 wavevectors, with the long-ranged forces of the Born charges. A mode's diffusivity sums its couplings to the others by the heat flux, and we gave that sum's delta function a Gaussian's standard deviation of 1 meV, which is four spacings of the lower half of the modes. The modes have Bose–Einstein statistics, and the structure is frozen at every temperature. Anharmonicity, the long free paths of sound waves, any electrons' heat and a film's interfaces are left out.", "known_error": "It usually reads low, and it failed its check on films. For about 55 bulk oxide glasses at room temperature, it gave a median 0.8 of the measured value, and 0.65 to 1.1 for eight in ten. About a quarter of those were measured as diffusivities, which we multiplied by our own heat capacities. For 19 oxide and nitride films the median was 0.8 too, but that range was 0.5 to 1.6, and it predicted the changes between one laboratory's films no better than assuming none. In–Zn and In–Ga–Zn oxides read 0.45 to 0.75, and no oxide of Hf or Zr could be checked. Other temperatures are nearly unchecked, and the cold values can be much lower still, as Si₃N₄'s was at 100 K.", "at_300_k_w_per_m_k": 0.791, "along_x_y_and_z_at_300_k_w_per_m_k": [0.795, 0.835, 0.742], "by_temperature_w_per_m_k": {"100 K": 0.43, "150 K": 0.572, "200 K": 0.671, "250 K": 0.741, "300 K": 0.791, "400 K": 0.852, "500 K": 0.887, "600 K": 0.907}}, "dielectric_response": {"method": "Perturbation theory in r²SCAN+rVV10 by our DFT code, on a shifted 2×2×2 mesh, with the ions' part from the harmonic modes at Γ. One soft mode can dominate that part in a cell.", "known_error": "These weren't themselves checked against measurements. In 356 oxide cells both constants were a median 2% above those of a method in VASP, whose static constant erred by about 25% against measured oxides. That one was 1.6 to 1.8 times too high for five of nine films with much La or Zr, and only 0.4 to 0.6 of the four highest measured constants, those of Nb₂O₅, SrTa₂O₆, LaLuO₃ and a bismuth borate.", "electronic_dielectric_constant": 4.3, "static_dielectric_constant": 16.4, "mean_born_charges_e": {"O": -2.11, "Sn": 4.19, "W": 6.01, "Zn": 2.35}}, "run_times": ["r²SCAN+rVV10 relaxation, perturbation theory with a field and Allen–Feldman sums in our DFT code (101 atoms): 671 s on 16 vCPUs (AMD EPYC)."]}